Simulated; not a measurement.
{"material": "amorphous Lu₀.₉Al₀.₁O₁.₅ on monolayer MoS₂", "family": "amorphous insulators on monolayer channels", "design": {"channel": "MoS2", "host": "Lu", "guest": "Al", "share": 0.1, "nitrogen": 0}, "what": "band alignment of amorphous Lu₀.₉Al₀.₁O₁.₅ and monolayer MoS₂, as the mean of 16 stacks", "method": "A stack is periodic, with one perfect trigonal prismatic sheet of 12 formula units between the two faces of a film of the insulator. The film was melted and quenched alone by the learned potential PET-MAD, with every mass set to 25 u, and four hydrogens on each face, which extra anions balance (two H₂O in an oxide). Restraints kept it within 21 Å, the anions apart, and each hydrogen on an anion near its face. That potential, with D3's dispersion, laid the sheet on the film and set the stack's height. Then r²SCAN+rVV10 relaxed its atoms for up to about eight steps at Γ, and r²SCAN at one other k-point lined up the sheet and the film's middle by the potentials at their atoms. The insulator's edges are medians over 6 cells of the glass alone, which PET-MAD quenched and r²SCAN relaxed. They are from PBE0 with 1/ε∞ of exact exchange, in one snapshot of PET-MAD's zero-point and 300 K vibrations. The sheet is cut from the 2H crystal, as r²SCAN+rVV10 relaxes that. Its edges are the free sheet's in HSE06, each moved as spin–orbit coupling moves r²SCAN's. The code is our DFT code, but for the crystal, the spin–orbit shifts and the glass's ε∞, which are VASP's. The optical permittivity is from r²SCAN in VASP.", "check_against_measurements": {"summary": "This method failed its check, against 20 barriers for holes by photoemission on MoS₂ and WS₂ of one or more layers. A change of insulator was 1.31 eV off (root mean square), where 0.5 was allowed and predicting no change gives 1.28. The values were 1.0 eV off, and the worst, one each of TiO₂ and ZnO, 2.5 eV. Three changes of channel on silica were 0.95 eV off, against 0.57. Six conduction edges by internal photoemission were from 0.4 eV too low to 1.4 eV too high. These figures are from before hydrogen was tethered to the anions in the melt. The channel's gap, which the barrier for electrons subtracts, is unchecked, as are the density, the permittivity and the bonds.", "properties": {}}, "caveats": ["The barriers rest on the dipoles of the film's faces, which the potential and the assumed amount of hydrogen set, and the standard errors leave that out. The potential feels no long-range field, and nothing keeps a film unpolarised. So a stack's barriers are for the film's middle, between faces whose own can differ by 2 eV. An insulator that is grown on a sheet may meet it quite differently, and its screening of the sheet's gap isn't included.", "A stack has a gap if r²SCAN gives it over 0.3 eV at its one k-point. The others are averaged in, and the mean is unsound if they are the majority.", "By our own rule, a cell is partly crystallised if its cations' strongest Bragg peak is over half a perfect crystal's. Glassy ones have 0.15 to 0.4 of it, and some lie between.", "The hybrid's gaps of these glasses can miss those of real films by about 2 eV either way. Silica's is 9.9 eV against a measured 8.9 (Afanas'ev and Stesmans, 2000).", "The quick quench leaves defects in some films, such as molecules of water, or silicon with under four anions."], "percent_of_stacks_with_a_gap": 100.0, "channel_gap_ev": 2.088, "values": {"electron_barrier_ev": 3.189, "hole_barrier_ev": 0.446, "insulator_gap_ev": 5.723, "density_g_cm3": 8.917, "optical_permittivity": 3.624}, "standard_errors_of_sampling": {"electron_barrier_ev": 0.093, "hole_barrier_ev": 0.074, "insulator_gap_ev": 0.087, "density_g_cm3": 0.055, "optical_permittivity": 0.022}, "standard_deviation_between_stacks_ev": 0.266, "with_the_glass_edges_from": {"r2scan": {"electron_barrier_ev": 2.559, "hole_barrier_ev": -0.839}, "hse06": {"electron_barrier_ev": 2.834, "hole_barrier_ev": 0.022}, "dielectric_dependent_pbe0_at_rest": {"electron_barrier_ev": 3.25, "hole_barrier_ev": 0.602}}, "partly_crystallised_but_counted_with_the_rest": {"stacks": "3 of 16", "cells_of_the_glass": "0 of 6"}, "estimate_for_four_sheets": {"how": "No such stack was calculated. Four free sheets' edges are placed by the potentials at their outermost sheet's atoms, in the monolayer's line-up. They are from a 6×6 k-mesh, which can widen the gap by about 0.1 eV.", "electron_barrier_ev": 3.197, "hole_barrier_ev": 0.986, "channel_gap_ev": 1.541}, "definitions": "The barrier for holes is the channel's valence edge less the insulator's, and that for electrons is the insulator's conduction edge less the channel's. By our own rule, the glass's valence edge passes over one filled level for every 20 anions, which in oxides usually puts it 0.2 to 0.7 eV under the highest, and with nitrogen can put it further. Its conduction edge passes over up to as many empty levels that are spread over fewer than ten atoms.", "run_times": ["r²SCAN and HSE06 on the channel in our DFT code, 2 runs (3 to 12 atoms): 8 to 30 s each on 16 vCPUs (AMD EPYC, Intel Xeon).", "melt, quench and vibrations of the glass with PET-MAD, 6 runs (100 atoms): 1,459 to 2,030 s each on 4 vCPUs (AMD EPYC, Intel Xeon).", "r²SCAN relaxation of the glass in our DFT code, 6 runs (100 atoms): 178 to 624 s each on 16 vCPUs (AMD EPYC, Intel Xeon).", "levels of the glass in our DFT code, once with HSE06 and twice with dielectric-dependent PBE0, 6 runs (100 atoms): 453 to 827 s each on 16 vCPUs (AMD EPYC, Intel Xeon).", "melt and quench of the film with PET-MAD, 16 runs (122 atoms): 729 to 2,105 s each on 4 vCPUs (AMD EPYC, Intel Xeon).", "relaxation of the sheet on the film with PET-MAD and D3, 16 runs (158 atoms): 280 to 616 s each on 4 vCPUs (AMD EPYC, Intel Xeon).", "r²SCAN+rVV10 relaxation of the stack in our DFT code, 16 runs (158 atoms): 95 to 241 s each on 16 vCPUs (AMD EPYC, Intel Xeon)."]}